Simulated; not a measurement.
{"material": "Ru(0001) on W₂C(111) (ζ-Fe₂N structure)", "family": "metal films on ceramics with which they would react", "design": {"metal": "Ru(0001)", "substrate": "W2C(111)"}, "interface": "Ru(0001) on W₂C(111) (ζ-Fe₂N structure)", "metal_structure": "hcp", "model": "A clean film on a clean face, at 0 K. It is strained to a common cell with at least six of its atoms to a layer, and never to a smaller one or a multiple of that, even where the two lattices match, so it usually meets the face at many different sites. The work of adhesion is the work to part them, or twice the metal's surface energy if that is less. The contact angle follows from it by the Young–Dupré equation.", "method": "r²SCAN+rVV10 with PAW at 450 eV, in the DFT code. The learned potential PET-MAD searched for the face's reconstruction and the film's placing, and DFT relaxed the lowest that it found, with the ceramic's lower half held and the film's outer layers rigid. There is no dipole correction. Each material's crystal and surface energy, and an insulator's band edges, were calculated once beforehand, and aren't among this design's timed runs.", "check_against_measurements": {"summary": "This method failed its check. On 45 pairs that would react, changes in the work of adhesion were 1.3 J/m² from those of liquid drops, mostly read at second hand, where 0.45 was allowed and predicting none gives 0.94. Under half of the large changes had the right sign. The drops' works were divided by 0.78, for temperature. A real drop lies on the products of its reaction, while this film lies on the unreacted crystal. The angle was not scored, and the height and any barrier are unchecked.", "properties": {}}, "work_of_adhesion_J_per_m2": 4.38, "work_to_part_J_per_m2": 4.38, "work_to_part_before_sides_relax_J_per_m2": 5.52, "work_to_part_by_PET_MAD_J_per_m2": 3.73, "given_back_as_sides_relax_J_per_m2": {"film": 0.62, "ceramic": 0.52}, "contact_angle_degrees": 69, "metal_surface_energy_J_per_m2": 3.24, "ceramic_surface_energy_mean_of_both_faces_J_per_m2": 3.06, "first_layer_above_highest_ceramic_atom_angstrom": 1.6, "first_layer_to_nearest_ceramic_atom": {"Ru–W": {"least_angstrom": 2.37, "mean_angstrom": 2.6, "film_atoms": 15, "film_atoms_near_the_least": 12, "near_means_within_angstrom": 0.35}, "Ru–C": {"least_angstrom": 2.15, "mean_angstrom": 2.89, "film_atoms": 15, "film_atoms_near_the_least": 5, "near_means_within_angstrom": 0.35}}, "in_the_top_angstrom_of_a_cell_of_the_bare_face": "3 W and 3 C", "area_angstrom2": 98.1, "film_principal_strains": [0.0531, -0.0128], "angle_as_laid_between_film_shortest_in_plane_bond_and_face_shortest_repeat_degrees": 0.0, "k_mesh": [3, 2, 1], "crystals": ["W₂C is indexed in Pbcn, with a = 4.710 Å, b = 6.064 Å, c = 5.195 Å, as DFT relaxed it. It started from the Materials Project's entry mp-2034, which PET-MAD relaxed first."], "structure_relaxed_by_PET_MAD": {"cell_angstrom": [[3.849, 6.997, 0.0], [-10.176, 6.997, 0.0], [0.0, 0.0, 27.17]], "elements": ["W", "W", "W", "W", "C", "C", "C", "C", "W", "W", "W", "W", "C", "C", "C", "C", "W", "W", "W", "W", "W", "W", "W", "W", "W", "W", "W", "W", "C", "C", "C", "C", "W", "W", "W", "W", "C", "C", "C", "C", "W", "W", "W", "W", "W", "W", "W", "W", "W", "W", "W", "W", "C", "C", "C", "C", "W", "W", "W", "W", "C", "C", "C", "C", "W", "W", "W", "W", "W", "W", "W", "W", "Ru", "Ru", "Ru", "Ru", "Ru", "Ru", "Ru", "Ru", "Ru", "Ru", "Ru", "Ru", "Ru", "Ru", "Ru", "Ru", "Ru", "Ru", "Ru", "Ru", "Ru", "Ru", "Ru", "Ru", "Ru", "Ru", "Ru", "Ru", "Ru", "Ru", "Ru", "Ru", "Ru", "Ru", "Ru", "Ru", "Ru", "Ru", "Ru", "Ru", "Ru", "Ru", "Ru", "Ru", "Ru", "Ru", "Ru", "Ru", "Ru", "Ru", "Ru", "Ru", "Ru", "Ru", "Ru", "Ru", "Ru", "Ru", "Ru", "Ru"], "positions_angstrom": [[0.336, 6.706, 5.623], [-6.677, 6.706, 5.623], [-7.534, 11.707, 5.773], [-4.371, 4.711, 5.773], [-7.973, 8.263, 5.622], [-0.96, 8.263, 5.622], [0.563, 4.571, 5.5], [-6.449, 4.571, 5.5], [-1.43, 4.457, 6.158], [-4.593, 11.454, 6.158], [0.819, 2.601, 6.373], [-2.344, 9.598, 6.373], [-6.062, 12.998, 6.308], [-2.898, 6.001, 6.308], [-4.443, 9.376, 6.342], [-1.279, 2.38, 6.342], [-6.515, 9.366, 6.717], [-3.351, 2.369, 6.717], [-4.382, 7.369, 6.924], [2.631, 7.369, 6.924], [-8.5, 7.06, 7.44], [-1.487, 7.06, 7.44], [0.806, 5.139, 7.73], [-6.206, 5.139, 7.73], [-6.546, 11.927, 8.267], [-3.382, 4.931, 8.267], [-1.152, 3.022, 8.517], [-4.316, 10.019, 8.517], [-6.398, 9.852, 8.732], [-3.234, 2.855, 8.732], [2.195, 6.405, 8.719], [-4.818, 6.405, 8.719], [-8.479, 9.723, 8.983], [-1.467, 9.723, 8.983], [-6.231, 7.821, 9.302], [0.782, 7.821, 9.302], [0.277, 4.201, 9.532], [-2.887, 11.198, 9.532], [-8.317, 7.7, 9.532], [-1.305, 7.7, 9.532], [-0.22, 0.556, 9.728], [-3.388, 7.565, 9.72], [-1.2, 5.636, 10.036], [-8.228, 5.619, 10.084], [1.77, 5.308, 10.535], [-5.278, 5.366, 10.554], [-6.305, 10.496, 10.743], [-3.061, 3.585, 10.699], [-0.188, 3.18, 11.243], [-3.288, 10.177, 11.288], [-8.119, 8.225, 11.591], [-1.069, 8.292, 11.504], [-0.069, 1.065, 11.685], [-3.204, 8.099, 11.692], [-0.061, 3.906, 13.31], [-3.103, 10.785, 13.473], [-5.31, 7.991, 11.943], [1.66, 7.93, 11.992], [-6.238, 13.045, 12.431], [-3.062, 6.098, 12.387], [-6.726, 9.335, 12.69], [0.314, 9.419, 12.501], [1.847, 5.928, 12.606], [-5.116, 6.039, 12.741], [-0.214, 5.946, 12.895], [-7.168, 5.886, 12.939], [2.005, 3.823, 12.986], [-4.924, 3.895, 12.967], [-5.16, 10.638, 13.169], [-2.109, 3.664, 13.291], [-0.03, 1.754, 13.606], [-2.729, 8.61, 13.65], [-10.988, 16.403, 15.333], [-12.546, 18.723, 15.299], [-5.223, 11.944, 15.331], [-6.676, 14.109, 15.418], [-8.297, 16.352, 15.432], [-9.84, 18.788, 15.212], [-11.326, 21.046, 14.673], [-3.888, 14.143, 15.246], [-5.191, 16.522, 15.546], [-6.837, 18.686, 15.281], [-8.335, 20.889, 15.245], [-14.142, 16.621, 15.43], [-2.691, 16.503, 15.104], [-4.073, 18.869, 15.386], [-9.497, 14.1, 15.287], [-9.648, 15.68, 17.469], [-11.11, 18.028, 17.4], [-13.95, 18.103, 17.45], [-5.254, 13.418, 17.457], [-6.784, 15.73, 17.468], [-8.361, 18.061, 17.392], [-9.876, 20.389, 17.364], [-12.603, 20.402, 17.313], [-3.884, 15.654, 17.473], [-5.51, 18.099, 17.468], [-6.991, 20.338, 17.391], [-12.403, 15.666, 17.356], [-11.429, 22.688, 17.416], [-2.698, 18.024, 17.375], [-8.118, 13.438, 17.461], [-11.022, 16.478, 19.542], [-12.545, 18.811, 19.542], [-5.173, 11.814, 19.542], [-6.695, 14.146, 19.542], [-8.218, 16.478, 19.542], [-9.74, 18.811, 19.542], [-11.262, 21.143, 19.542], [-3.89, 14.146, 19.542], [-5.412, 16.478, 19.542], [-6.934, 18.811, 19.542], [-8.457, 21.143, 19.542], [-13.828, 16.478, 19.542], [-2.607, 16.478, 19.542], [-4.13, 18.811, 19.542], [-9.5, 14.146, 19.542], [-9.58, 15.701, 21.67], [-11.102, 18.033, 21.67], [-13.907, 18.033, 21.67], [-5.253, 13.369, 21.67], [-6.775, 15.701, 21.67], [-8.297, 18.033, 21.67], [-9.819, 20.366, 21.67], [-12.624, 20.366, 21.67], [-3.97, 15.701, 21.67], [-5.492, 18.033, 21.67], [-7.014, 20.366, 21.67], [-12.385, 15.701, 21.67], [-11.342, 22.698, 21.67], [-2.687, 18.033, 21.67], [-8.058, 13.369, 21.67]]}, "structure_relaxed_by_DFT": {"cell_angstrom": [[3.849, 6.997, 0.0], [-10.176, 6.997, 0.0], [0.0, 0.0, 27.17]], "elements": ["W", "W", "W", "W", "C", "C", "C", "C", "W", "W", "W", "W", "C", "C", "C", "C", "W", "W", "W", "W", "W", "W", "W", "W", "W", "W", "W", "W", "C", "C", "C", "C", "W", "W", "W", "W", "C", "C", "C", "C", "W", "W", "W", "W", "W", "W", "W", "W", "W", "W", "W", "W", "C", "C", "C", "C", "W", "W", "W", "W", "C", "C", "C", "C", "W", "W", "W", "W", "W", "W", "W", "W", "Ru", "Ru", "Ru", "Ru", "Ru", "Ru", "Ru", "Ru", "Ru", "Ru", "Ru", "Ru", "Ru", "Ru", "Ru", "Ru", "Ru", "Ru", "Ru", "Ru", "Ru", "Ru", "Ru", "Ru", "Ru", "Ru", "Ru", "Ru", "Ru", "Ru", "Ru", "Ru", "Ru", "Ru", "Ru", "Ru", "Ru", "Ru", "Ru", "Ru", "Ru", "Ru", "Ru", "Ru", "Ru", "Ru", "Ru", "Ru", "Ru", "Ru", "Ru", "Ru", "Ru", "Ru", "Ru", "Ru", "Ru", "Ru", "Ru", "Ru"], "positions_angstrom": [[0.336, 6.706, 5.623], [-6.677, 6.706, 5.623], [-7.534, 11.707, 5.773], [-4.371, 4.711, 5.773], [-7.973, 8.263, 5.622], [-0.96, 8.263, 5.622], [0.563, 4.571, 5.5], [-6.449, 4.571, 5.5], [-1.43, 4.457, 6.158], [-4.593, 11.454, 6.158], [0.819, 2.601, 6.373], [-2.344, 9.598, 6.373], [-6.062, 12.998, 6.308], [-2.898, 6.001, 6.308], [-4.443, 9.376, 6.342], [-1.279, 2.38, 6.342], [-6.515, 9.366, 6.717], [-3.351, 2.369, 6.717], [-4.382, 7.369, 6.924], [2.631, 7.369, 6.924], [-8.5, 7.06, 7.44], [-1.487, 7.06, 7.44], [0.806, 5.139, 7.73], [-6.206, 5.139, 7.73], [-6.546, 11.927, 8.267], [-3.382, 4.931, 8.267], [-1.152, 3.022, 8.517], [-4.316, 10.019, 8.517], [-6.398, 9.852, 8.732], [-3.234, 2.855, 8.732], [2.195, 6.405, 8.719], [-4.818, 6.405, 8.719], [-8.479, 9.723, 8.983], [-1.467, 9.723, 8.983], [-6.231, 7.821, 9.302], [0.782, 7.821, 9.302], [0.277, 4.201, 9.532], [-2.887, 11.198, 9.532], [-8.317, 7.7, 9.532], [-1.305, 7.7, 9.532], [-0.22, 0.568, 9.724], [-3.382, 7.577, 9.708], [-1.178, 5.636, 10.071], [-8.221, 5.612, 10.108], [1.765, 5.32, 10.513], [-5.274, 5.37, 10.526], [-6.3, 10.536, 10.721], [-3.038, 3.612, 10.691], [-0.201, 3.191, 11.234], [-3.293, 10.158, 11.269], [-8.129, 8.254, 11.591], [-1.084, 8.294, 11.502], [-0.076, 1.078, 11.65], [-3.219, 8.078, 11.68], [-0.085, 3.875, 13.336], [-3.09, 10.772, 13.504], [-5.33, 8.004, 11.935], [1.643, 7.963, 11.991], [-6.291, 13.056, 12.414], [-3.087, 6.085, 12.361], [-6.72, 9.39, 12.673], [0.295, 9.441, 12.475], [1.829, 5.959, 12.605], [-5.139, 6.059, 12.694], [-0.228, 5.912, 12.827], [-7.182, 5.865, 12.9], [1.991, 3.852, 12.997], [-4.943, 3.902, 12.936], [-5.151, 10.676, 13.128], [-2.133, 3.644, 13.319], [0.038, 1.723, 13.582], [-2.74, 8.601, 13.641], [-10.957, 16.441, 15.288], [-12.555, 18.767, 15.277], [-5.206, 11.961, 15.302], [-6.658, 14.12, 15.385], [-8.239, 16.374, 15.431], [-9.831, 18.826, 15.175], [-11.304, 21.067, 14.644], [-3.898, 14.19, 15.156], [-5.174, 16.564, 15.496], [-6.804, 18.723, 15.264], [-8.305, 20.909, 15.178], [-14.142, 16.662, 15.396], [-2.68, 16.565, 15.084], [-4.059, 18.892, 15.37], [-9.5, 14.139, 15.239], [-9.624, 15.71, 17.432], [-11.083, 18.042, 17.357], [-13.92, 18.122, 17.425], [-5.213, 13.453, 17.419], [-6.748, 15.756, 17.459], [-8.322, 18.078, 17.382], [-9.836, 20.409, 17.337], [-12.594, 20.438, 17.304], [-3.875, 15.695, 17.428], [-5.478, 18.115, 17.447], [-6.979, 20.379, 17.378], [-12.376, 15.702, 17.351], [-11.381, 22.707, 17.393], [-2.675, 18.068, 17.375], [-8.092, 13.454, 17.431], [-10.997, 16.507, 19.474], [-12.519, 18.839, 19.474], [-5.148, 11.843, 19.474], [-6.67, 14.175, 19.474], [-8.192, 16.507, 19.474], [-9.714, 18.839, 19.474], [-11.236, 21.172, 19.474], [-3.865, 14.175, 19.474], [-5.387, 16.507, 19.474], [-6.909, 18.839, 19.474], [-8.431, 21.172, 19.474], [-13.802, 16.507, 19.474], [-2.582, 16.507, 19.474], [-4.104, 18.839, 19.474], [-9.475, 14.175, 19.474], [-9.555, 15.73, 21.602], [-11.077, 18.062, 21.602], [-13.882, 18.062, 21.602], [-5.228, 13.398, 21.602], [-6.75, 15.73, 21.602], [-8.272, 18.062, 21.602], [-9.794, 20.394, 21.602], [-12.599, 20.394, 21.602], [-3.945, 15.73, 21.602], [-5.467, 18.062, 21.602], [-6.989, 20.394, 21.602], [-12.36, 15.73, 21.602], [-11.316, 22.726, 21.602], [-2.662, 18.062, 21.602], [-8.033, 13.398, 21.602]]}, "notes_on_the_results": {"warnings": ["By PET-MAD's energies of known phases, these two would react, by 0.07 eV an atom. This is their contact before any new phase has grown."]}, "run_times": ["search of a film's placings with PET-MAD (132 atoms): 113 s on 16 vCPUs (AMD EPYC).", "r²SCAN+rVV10 relaxation of a slab, 5 runs (60 to 132 atoms): 59 to 828 s each on 16 vCPUs (Intel Xeon)."]}